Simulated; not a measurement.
{"formula": "Ba6PdCu", "space_group": "P-31c", "property": "magnetic ground state among collinear orders", "method": {"name": "r²SCAN", "program": "dft", "known_error": "On metals with no moment on V to Ni or in an f shell in our tests, it told rightly whether a magnet has a net moment or is an antiferromagnet in 4 of 7, gave moments to 7 of 18 that have no magnetic order, and made weak magnets' moments several times too large. Its competing phases and elements may have used any of our builds. Put on one zero, their energies agreed within 0.13 meV per atom in nine of ten, but about one magnetic run in fifty ended in another state."}, "notes": ["The moments are spins alone, and a site's is that within a sphere whose radius is about 0.4 of its atom's shortest bond.", "r²SCAN can give a metal moments that are too large, or that the real one lacks, and can choose the wrong order."], "caution": "Some of these results are doubtful; see the notes after them.", "values": {"magnetic_order": "ferromagnetic", "kind_of_order_is_decided_in_this_method": false, "net_moment_μB_per_formula_unit": 0.4, "magnetisation_T": 0.011, "site_moments_μB": {"Cu": -0.04}, "spin_polarisation_at_fermi_level_percent": -4, "list_of_orders": [{"order": "parallel spins", "energy_meV_per_magnetic_atom": 0}, {"order": "no moments", "energy_meV_per_magnetic_atom": 55}]}, "structure": {"cell": {"a": 7.938, "c": 15.184}, "sites": [["Ba", "12i", 0.0058, 0.3288, 0.123], ["Pd", "2b", 0, 0, 0], ["Cu", "2c", "1/3", "2/3", 0.25]], "relaxed_in": "r²SCAN", "starting_structure": "a calculated one from the Alexandria database"}, "ground_state": {"method": "r²SCAN", "program": "dft", "energy_above_hull_meV_per_atom": 30}, "notes_on_the_results": {"notes": ["By their coarse meshes of k-points, the list's energies can be several meV off.", "The polarisation is averaged over about 0.1 eV, and is negative since it favours the minority spin.", "The magnetic order is undecided, since no order with opposed spins was tried. The values are for parallel spins.", "This is the lowest state found from two collinear starts. The list's distances and energies, per Cu, are from rougher runs with fewer k-points, on the structure relaxed from parallel spins. With the two compared states relaxed and with the full k-points, the best other state lies 46 meV per Cu higher. Most of the moment lies outside the spheres of the atoms that count as magnetic, so these energies aren't couplings between those atoms' spins."]}}